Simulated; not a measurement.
{"formula": "FeRuSi2", "space_group": "Pmma", "property": "relaxed structure and formation energy", "method": {"name": "r²SCAN", "program": "dft", "known_error": "On alloys and other crystals with few anions or none in our tests, it missed measured formation enthalpies by 0.05 eV per atom and volumes by 1.5% on average. Its competing phases and elements may have used any of our builds. Put on one zero, their energies agreed within 0.13 meV per atom in nine of ten, but about one magnetic run in fifty ended in another state."}, "notes": ["A learned potential took the relaxation's first steps, and DFT finished it. No distortion of lower symmetry was looked for, except any that an order of spins or orbitals brings, so the crystal may be unstable against one.", "The hull is built from a list of measured and predicted phases of these elements, in the same method. Most of those were relaxed by a learned potential and then loosely by DFT, which in a few left the potential's cell as it was.", "In our tests the cohesive energies of 22 transition metals missed by 0.4 eV per atom on average, and a compound carries its elements' errors in proportion.", "The states at the Fermi level are averaged over about 0.1 eV.", "A label such as Si1 counts that element's sites, in the structure's order.", "The formation energy is relative to ferromagnetic bcc Fe, hcp Ru and diamond Si.", "r²SCAN puts the magnetic metals Cr, Fe and Co too low in energy beside many of their compounds, so one that has been made can seem unstable, most of all where that element is among its competing phases. In our tests, the formation energies of CoSb, Co₂P, Zr₂Co, HfCo₂, FeGe, FeSi and Cr₃Si lay about 0.1 to 0.2 eV per atom above measured ones, but those of Pt's alloys with Cr or Fe (CrPt₃, FePt, FePt₃ and Fe₃Pt) lay about as far below."], "values": {"formation_energy_eV_per_atom": -0.416, "energy_above_hull_meV_per_atom": 62, "cohesive_energy_eV_per_atom": 5.49, "band_gap_eV": 0.0, "states_at_fermi_level_per_eV_per_atom": 0.12, "unenhanced_sommerfeld_coefficient_mJ_per_K2_per_mol_of_atoms": 0.27, "density_g_per_cm3": 7.79, "volume_Å3_per_atom": 11.35, "magnetic_order": "none", "list_of_orders": [{"order": "spins opposed in all of the Fe–Fe pairs at 2.76 Å and all at 6.40 Å (0.3 μB on Fe)", "energy_meV_per_magnetic_atom": -1.8}, {"order": "spins opposed in all of the Fe–Fe pairs at 2.76 Å and none at 6.40 Å (0.3 μB on Fe)", "energy_meV_per_magnetic_atom": -1.6}, {"order": "spins opposed in half of the Fe–Fe pairs at 2.76 Å and half at 6.40 Å (0.2 μB on Fe)", "energy_meV_per_magnetic_atom": -0.9}, {"order": "no moments", "energy_meV_per_magnetic_atom": 0}], "dimensions_of_bonding": 3, "is_polar": false, "nearest_neighbours_Å": {"Fe–Si": 2.34, "Ru–Si": 2.46}, "neighbours": {"Fe": "8 Si (2 at 2.34, 2 at 2.40 and 4 at 2.46 Å), 4 Fe (2 at 2.76 and 2 at 2.84 Å) and 2 Ru at 2.83 Å", "Ru": "8 Si (4 at 2.46, 2 at 2.48 and 2 at 2.57 Å), 2 Fe at 2.83 Å and 4 Ru (2 at 2.84 and 2 at 2.89 Å)", "Si1": "2 Fe at 2.40 Å, 6 Ru (4 at 2.46 and 2 at 2.57 Å) and 4 Si (2 at 2.81 and 2 at 2.84 Å)", "Si2": "6 Fe (2 at 2.34 and 4 at 2.46 Å), 2 Ru at 2.48 Å and 6 Si (2 at 2.71, 2 at 2.81 and 2 at 2.84 Å)"}, "lowest_mixture_of_other_formulas": [{"formula": "Ru2Si3", "space_group": "Pbcn", "share_of_atoms": 0.625, "formation_energy_eV_per_atom": -0.623, "structure_is_from": "the Materials Project"}, {"formula": "Fe3Si", "space_group": "Pm-3n", "share_of_atoms": 0.25, "formation_energy_eV_per_atom": -0.217, "structure_is_from": "our own calculations"}, {"formula": "FeSi", "space_group": "P2_13", "share_of_atoms": 0.125, "formation_energy_eV_per_atom": -0.276, "structure_is_from": "the Materials Project"}], "energy_above_that_mixture_meV_per_atom": 62}, "structure": {"cell": {"a": 4.009, "b": 2.84, "c": 7.973}, "sites": [["Fe", "2e", 0.25, 0, 0.1192], ["Ru", "2e", 0.25, 0, 0.6309], ["Si", "2f", 0.25, 0.5, 0.3619], ["Si", "2f", 0.25, 0.5, 0.8857]], "relaxed_in": "r²SCAN", "before_relaxation": {"source": "a calculated one from the Alexandria database", "space_group": "Pmma", "cell": {"a": 4.057, "b": 2.875, "c": 8.034}, "sites": [["Fe", "2e", 0.25, 0, 0.1196], ["Ru", "2e", 0.25, 0, 0.6306], ["Si", "2f", 0.25, 0.5, 0.3625], ["Si", "2f", 0.25, 0.5, 0.8859]]}}, "notes_on_the_results": {"notes": ["The Fe₃Si in the mixture lies 15 meV per atom below a measured form, which is in space group Fm-3m (COD 9015475).", "Another structure of this formula, one built by analogy in space group Fm-3m, lies 24 meV per atom above the crystal.", "This is the lowest state found from 16 collinear starts. The list's distances and energies, per Fe, are from rougher runs with fewer k-points, on the structure relaxed from parallel spins. With the two compared states relaxed and with the full k-points, the lowest of them no longer lies lower.", "Its electrons could fill whole bands, but these overlap the next by at least 0.82 eV."]}, "run_times": {"relaxation_and_ground_state": ["The learned potential PET-OMat, first guess at the structure, which DFT may not use (8 atoms): 12 s on 4 vCPUs (AMD EPYC).", "r²SCAN single point, 10 runs (8 atoms): from 7 s (512 k-points, light settings) to 24 s (440 k-points, spin-polarised, light settings) on 4 vCPUs, summing to 3.0 min.", "r²SCAN single point, 12 runs (spin-polarised): from 8 s (16 atoms, 240 k-points, light settings) to 18 s (8 atoms, 936 k-points) on 16 vCPUs (AMD EPYC), summing to 2.7 min.", "r²SCAN relaxation, 8 runs: from 5 s (8 atoms, 420 k-points, 6 steps) to 25 s (16 atoms, 200 k-points, spin-polarised, 8 steps) on 16 vCPUs (AMD EPYC), summing to 2.4 min.", "r²SCAN single point with band energies (8 atoms, 512 k-points, bands at 388 k-points): 7 s on 16 vCPUs (AMD EPYC).", "Together these used 96 vCPU-minutes."]}}